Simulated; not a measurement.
{"case": "Pd in place of Ti at the interface of TiSi(010) on Si(110)", "method": "The results below are calculated by density functional theory, and not measured. Each follows the name of its functional. The learned potential PET-MAD relaxed 229 starting structures. From its lowest and undistorted sites, r²SCAN in our DFT code (PAW, 500 eV, Gaussian smearing of 0.1 eV) relaxed 23 to 0.02 eV/Å on a shifted 3×3 k-mesh, and gave the listed sites' values on 6×5. The slab has a dipole correction. Its two ends are held, at the distance that PET-MAD's relaxation or else the clean cell gave, unless r²SCAN's stress across it was over 0.3 GPa and so reset that. HSE06, also in our DFT code, ran on the whole cell at r²SCAN's structures. Its value is its difference from r²SCAN on 4×3, added to r²SCAN's. Taking that on 3×3 instead moves the energies and shifts that are given by up to 0.01 eV. For 4 of HSE06's sites our DFT code warned that a state with a gap or unpaired electrons might lie lower, which wasn't pursued. Band edges are the bulk crystal's in the same functional, placed in the cell by the potential at its atoms. For the lower density, only each region's lowest site, and any undistorted rival of a distorted one, were relaxed again by r²SCAN in a wider cell, with spin where they had it and values on 3×3. The meshes leave a change of under about 0.03 eV between the densities unresolved. A site has spin only where a moment is given. Nothing has spin–orbit coupling.", "check_against_measurements": "This method failed its check against measurements: r²SCAN missed 14 segregation and partition energies at silicides and germanides by 0.46 eV (root mean square), against 0.28 eV for guessing zero, though nearly all of those rest on one study each and about half weren't at equilibrium. Its shifts at the lowest site missed 22 measured changes in the effective barrier, mostly at unknown densities of dopant, by 0.26 eV, against 0.29 eV for guessing no change, and had the right sign for only 11 of the 15 that were 0.1 eV or more. No measurement tested the segregation energy from the semiconductor's interior, which site is lowest, the barriers themselves, or any value in HSE06 or at the lower density.", "numerical_checks": "In 24 cases at contacts, r²SCAN single points in VASP came within 0.08 eV of our DFT code's for one segregation energy each and any shift, and a finer k-mesh moved those by up to 0.04 eV. A longer search found no lower site for that energy but for a form of Se in Si that only a dense sheet can take. A slab thinner by a fifth moved four dopants' energies at one contact by up to 0.07 eV from the semiconductor's interior and 0.13 eV from the metal's.", "limits": "This is one ordered interface at 0 K, with one dopant atom in each cell. It has no steps, dislocations, vacancies, clusters or second phases, which can dominate a real sample, and nothing tests whether so much of the dopant would dissolve.", "interface": "Calculated figures here are r²SCAN's, unless another method is named. TiSi (FeB type, space group Pnma, with a = 6.51, b = 3.63 and c = 4.99 Å before straining) is laid with its (010) face on Si(110), and its [1 0 −1] direction along the semiconductor's [0 0 1]. The semiconductor has r²SCAN's own lattice, and the contact is strained to fit it, by −0.2% along that direction and −2.8% across it, with a shear strain of 3.8%. That leaves it under a mean compression of 5.2 GPa, which a relaxed film lacks. That stress raises a dopant's energy inside the contact by about 0.16 eV for each 5 Å³ that it adds, and does the opposite for one that shrinks the crystal. This orientation was picked because it fits a small cell, and needn't be the one in which a real film grows. The Si ends in a plane of 6 Si. The next plane has 2 Si, and the one over it 4 Ti and 4 Si. At the interface, 2 Si lie off the contact's own sites, and are counted with it. The bonds from the semiconductor to the contact, up to 1.2 times the sum of the covalent radii, are 7 Si–Ti of 2.59 to 3.10 Å and 6 Si–Si of 2.33 to 2.62 Å. The slab has 29 Å of the semiconductor under 16 Å of the contact. The contact's far face is held on the strained crystal's sites, and is bare. The clean slab is calculated without spin, though r²SCAN would give that face moments of up to 0.3 μB an atom. Hydrogen closes every bond of the semiconductor's far face. The learned potential PET-MAD searched over where each crystal ends and how the two lie, with single atoms of Ti and Si added or removed, and r²SCAN relaxed 10 of its lowest structures. The lowest of those was taken. Short anneals with that potential then found no lower arrangement of the same atoms. The search may have missed a lower structure, and kept only abrupt ones, so any mixing or further reaction of the two crystals is left out. The structure wasn't compared with a measured one.", "definitions": "The segregation energy is that of the cell with Pd on the lowest site found at the interface, less that with it on the lowest found in one side's interior, both in place of Ti. It is negative where the dopant prefers the interface, which reaches from about 3.6 Å under the boundary to 4.4 Å over it. The boundary is the height at which Si, below, meets TiSi. The energies in sites count from that lowest site at the interface. Every cell is neutral and has one dopant, so in an interior too the dopants form a sheet. Its carriers can pass to the other side, 1 to 2 nm away, so that reference isn't a bulk crystal's at a set Fermi level. The shift is the doped cell's barrier for electrons less the clean cell's, from the electrostatic potential at the deep atoms of each side, so that it includes any band bending in the first 1 to 2 nm. The barrier for holes changes by as much the other way. A barrier lies between the Fermi level and a band edge of bulk Si, and is negative where the Fermi level is in that band. Pd was also tried in place of Si or as an interstitial, with DFT only where the potential put that near the lowest. Sites that replace different atoms are compared at the chemical potentials that the crystals Si and TiSi set.", "warnings": ["Some of these results are doubtful; see the notes after them."], "dopant_density_in_1e14_per_cm2": 1.59, "segregation_energy_eV": {"from the interior of TiSi": {"r2SCAN": -0.75, "HSE06": -0.8}}, "electron_barrier_shift_eV": {"r2SCAN": -0.01, "HSE06": 0.01}, "lowest_site_at_the_interface": {"relaxed_in": "r2SCAN", "place": "the second atomic layer of TiSi", "sort": "in place of Ti", "height_over_the_boundary_A": 1.4, "neighbours": "7 Si at 2.31 to 3.08 Å and 3 Ti at 3.09 to 3.21 Å", "replaces_atom": 119, "moved_off_that_site_A": 0.5}, "barriers_eV": {"r2SCAN": {"clean": {"for electrons": 0.29, "for holes": 0.49}, "doped": {"for electrons": 0.28, "for holes": 0.5}}, "HSE06": {"clean": {"for electrons": 0.42, "for holes": 0.73}, "doped": {"for electrons": 0.43, "for holes": 0.72}}}, "at_a_lower_density_in_r2SCAN": {"dopant_density_in_1e14_per_cm2": 0.8, "segregation_energy_eV": {"from the interior of TiSi": -0.8}, "electron_barrier_shift_eV": -0.01, "neighbours_at_the_interface": "7 Si at 2.32 to 3.17 Å and 3 Ti at 3.08 to 3.26 Å"}, "over_all_sorts_of_site_in_r2SCAN": {"lowest_sort": {"at the interface": "in place of Si", "inside Si": "as an interstitial", "inside TiSi": "in place of Ti"}, "segregation_energy_eV": {"from the interior of Si": -2.07, "from the interior of TiSi": -1.53}, "electron_barrier_shift_eV": 0.39}, "sites": [{"relaxed_in": "r2SCAN", "place": "the interior of Si", "sort": "as an interstitial", "height_over_the_boundary_A": -14.2, "neighbours": "10 Si at 2.44 to 2.82 Å", "counts_as_the_interface": false, "energy_eV": {"r2SCAN": 1.29}}, {"relaxed_in": "r2SCAN", "place": "the first atomic layer of Si", "sort": "in place of Si", "height_over_the_boundary_A": -0.5, "neighbours": "5 Si at 2.37 to 2.71 Å and 2 Ti at 2.81 to 2.98 Å", "replaces_atom": 86, "moved_off_that_site_A": 0.5, "counts_as_the_interface": true, "energy_eV": {"r2SCAN": -0.78, "HSE06": -0.83}, "electron_barrier_shift_eV": {"r2SCAN": 0.39, "HSE06": 0.49}}, {"relaxed_in": "r2SCAN", "place": "the first atomic layer of Si", "sort": "in place of Si", "height_over_the_boundary_A": -0.4, "neighbours": "5 Si at 2.36 to 2.62 Å and 2 Ti at 2.76 to 3.05 Å", "replaces_atom": 94, "moved_off_that_site_A": 0.5, "counts_as_the_interface": true, "energy_eV": {"r2SCAN": -0.67}, "electron_barrier_shift_eV": {"r2SCAN": 0.15}}, {"relaxed_in": "r2SCAN", "place": "the second atomic layer of TiSi", "sort": "in place of Ti", "height_over_the_boundary_A": 1.3, "neighbours": "8 Si at 2.43 to 3.04 Å and 4 Ti at 3.31 to 3.40 Å", "replaces_atom": 104, "moved_off_that_site_A": 0.5, "counts_as_the_interface": true, "energy_eV": {"r2SCAN": 0.5}, "electron_barrier_shift_eV": {"r2SCAN": -0.05}}, {"relaxed_in": "r2SCAN", "place": "the second atomic layer of TiSi", "sort": "in place of Ti", "height_over_the_boundary_A": 1.4, "neighbours": "7 Si at 2.31 to 3.08 Å and 3 Ti at 3.09 to 3.21 Å", "replaces_atom": 119, "moved_off_that_site_A": 0.5, "counts_as_the_interface": true, "energy_eV": {"r2SCAN": 0.0, "HSE06": 0.0}, "electron_barrier_shift_eV": {"r2SCAN": -0.01, "HSE06": 0.01}}, {"relaxed_in": "r2SCAN", "place": "the second atomic layer of TiSi", "sort": "in place of Ti", "height_over_the_boundary_A": 2.1, "neighbours": "8 Si at 2.35 to 3.16 Å and 5 Ti at 2.82 to 3.40 Å", "replaces_atom": 120, "moved_off_that_site_A": 0.7, "counts_as_the_interface": true, "energy_eV": {"r2SCAN": 0.1}, "electron_barrier_shift_eV": {"r2SCAN": 0.06}}, {"relaxed_in": "r2SCAN", "place": "the second atomic layer of TiSi", "sort": "in place of Ti", "height_over_the_boundary_A": 2.2, "neighbours": "8 Si at 2.34 to 3.19 Å and 5 Ti at 2.80 to 3.36 Å", "replaces_atom": 103, "moved_off_that_site_A": 0.5, "counts_as_the_interface": true, "energy_eV": {"r2SCAN": 0.05, "HSE06": -0.02}, "electron_barrier_shift_eV": {"r2SCAN": 0.15, "HSE06": 0.15}}, {"relaxed_in": "r2SCAN", "place": "the third atomic layer of TiSi", "sort": "in place of Ti", "height_over_the_boundary_A": 3.6, "neighbours": "8 Si at 2.41 to 2.99 Å and 7 Ti at 3.13 to 3.28 Å", "replaces_atom": 123, "counts_as_the_interface": true, "energy_eV": {"r2SCAN": 0.52}, "electron_barrier_shift_eV": {"r2SCAN": 0.0}}, {"relaxed_in": "r2SCAN", "place": "the interior of TiSi", "sort": "in place of Ti", "height_over_the_boundary_A": 7.2, "neighbours": "7 Si at 2.39 to 2.81 Å and 7 Ti at 3.12 to 3.32 Å", "replaces_atom": 116, "counts_as_the_interface": false, "energy_eV": {"r2SCAN": 0.75, "HSE06": 0.8}}, {"relaxed_in": "r2SCAN", "place": "the interior of TiSi", "sort": "in place of Ti", "height_over_the_boundary_A": 8.9, "neighbours": "7 Si at 2.40 to 2.82 Å and 7 Ti at 3.12 to 3.33 Å", "replaces_atom": 137, "counts_as_the_interface": false, "energy_eV": {"r2SCAN": 0.77}}], "change_in_an_electrons_potential_energy": {"about": "In r²SCAN, with the dopant on that lowest site: the median over the other atoms in slices of 4 Å, against the deep atoms of Si.", "height_over_the_boundary_A": [-30, -27, -23, -18, -13, -9, -6, -2, 2, 6, 10, 14, 16], "eV": [0.0, 0.0, 0.0, 0.0, 0.0, 0.0, 0.0, 0.01, -0.01, 0.02, 0.01, 0.01, 0.01]}, "structures": {"about": "Cartesian positions in Å, both relaxed in r²SCAN. The doped one has the lowest site at the interface, and began from PET-MAD's relaxed structure. Atoms count from 1.", "cell": [[3.8496, 5.4442, 0.0], [-7.6993, 5.4442, 0.0], [0.0, 0.0, 60.0668]], "boundary_z": 37.27, "held_atoms": [1, 2, 3, 4, 13, 14, 15, 16, 25, 26, 27, 28, 37, 38, 39, 40, 41, 42, 149, 150, 151, 152, 153, 154, 155, 156, 169, 170, 171, 172, 173, 174, 175, 176], "clean": ["Si -3.870 5.435 7.718", "Si -1.946 6.774 7.718", "Si -1.946 8.147 9.627", "Si -3.870 4.062 9.627", "Si -3.870 5.424 11.549", "Si -1.945 6.785 11.549", "Si -1.944 8.146 13.472", "Si -3.869 4.063 13.472", "Si -3.868 5.424 15.397", "Si -1.943 6.785 15.397", "Si -1.943 8.146 17.322", "Si -3.867 4.063 17.322", "Si 3.829 5.435 7.717", "Si -5.795 6.774 7.717", "Si 1.904 2.703 9.626", "Si -3.870 9.506 9.626", "Si 3.830 5.424 11.548", "Si -5.794 6.785 11.548", "Si 1.905 2.702 13.471", "Si -3.869 9.507 13.471", "Si 3.831 5.424 15.395", "Si -5.793 6.785 15.395", "Si 1.907 2.702 17.319", "Si -3.867 9.507 17.320", "Si -0.021 5.435 7.717", "Si 1.904 6.774 7.717", "Si -1.946 2.703 9.626", "Si -0.021 4.062 9.626", "Si -0.020 5.424 11.549", "Si 1.905 6.785 11.548", "Si -1.944 2.702 13.472", "Si -0.019 4.063 13.472", "Si -0.019 5.424 15.397", "Si 1.906 6.785 15.396", "Si -1.943 2.702 17.321", "Si -0.018 4.063 17.322", "H -3.870 4.567 6.501", "H -1.946 7.642 6.501", "H -3.870 10.011 6.500", "H -5.794 7.641 6.500", "H -0.020 4.567 6.501", "H -1.945 2.198 6.501", "Si -3.867 5.424 19.248", "Si -1.942 6.785 19.248", "Si -1.942 8.145 21.174", "Si -3.866 4.063 21.173", "Si -3.866 5.423 23.099", "Si -1.941 6.785 23.100", "Si -1.941 8.144 25.027", "Si -3.866 4.062 25.026", "Si -3.866 5.420 26.955", "Si -1.942 6.783 26.956", "Si -1.943 8.137 28.888", "Si -3.867 4.055 28.883", "Si 3.833 5.424 19.244", "Si -5.791 6.786 19.243", "Si 1.909 2.703 21.166", "Si -3.866 9.508 21.168", "Si 3.835 5.425 23.091", "Si -5.789 6.786 23.088", "Si 1.911 2.705 25.009", "Si -3.863 9.509 25.014", "Si 3.839 5.428 26.936", "Si -5.786 6.789 26.928", "Si 1.916 2.714 28.841", "Si -3.856 9.514 28.859", "Si -0.017 5.424 19.247", "Si 1.908 6.785 19.245", "Si -1.942 2.702 21.169", "Si -0.017 4.063 21.172", "Si -0.016 5.424 23.098", "Si 1.909 6.785 23.093", "Si -1.941 2.702 25.017", "Si -0.016 4.064 25.024", "Si -0.016 5.424 26.952", "Si 1.911 6.784 26.940", "Si -1.939 2.699 28.863", "Si -0.016 4.065 28.880", "Si -3.873 5.412 30.814", "Si -1.949 6.777 30.822", "Si -1.957 8.107 32.773", "Si -3.889 4.034 32.742", "Si -3.887 5.393 34.677", "Si -1.949 6.738 34.726", "Si -2.080 7.944 36.746", "Si -4.039 3.983 36.582", "Si -3.848 10.880 30.779", "Si -5.777 6.797 30.752", "Si 1.938 2.745 32.643", "Si -3.837 9.536 32.710", "Si 0.026 0.054 34.607", "Si -5.761 6.829 34.536", "Si 2.049 2.935 36.284", "Si -3.714 9.740 36.615", "Si -0.017 5.426 30.813", "Si 1.913 6.780 30.781", "Si -1.945 2.708 32.690", "Si -0.016 4.061 32.741", "Si -0.009 5.392 34.701", "Si 1.890 6.778 34.590", "Si -2.051 2.660 36.531", "Si -0.061 4.017 36.655", "Ti 1.283 3.524 38.951", "Ti -7.450 5.613 38.976", "Si -0.340 5.495 38.693", "Si -1.035 2.499 38.875", "Ti -1.170 4.171 40.784", "Ti 1.240 3.502 42.593", "Ti -7.474 5.580 42.590", "Ti 1.639 6.272 40.656", "Si 0.246 1.966 40.794", "Si -0.033 5.640 42.552", "Si -1.223 2.342 42.585", "Si -4.755 9.577 40.792", "Ti -1.151 4.175 44.399", "Ti 1.645 6.260 44.406", "Si 0.252 1.948 44.417", "Si -4.762 9.583 44.425", "Ti -2.688 6.306 38.860", "Ti -3.601 2.720 38.799", "Si -3.770 8.521 38.936", "Si -5.036 4.799 38.818", "Ti -5.006 6.885 40.763", "Ti -2.602 6.204 42.540", "Ti -3.651 2.860 42.541", "Ti -2.185 8.980 40.799", "Si -3.597 4.656 40.682", "Si -3.902 8.329 42.608", "Si -5.032 5.088 42.573", "Si -0.919 6.832 40.683", "Ti -5.015 6.884 44.422", "Ti -2.191 8.996 44.403", "Si -3.590 4.670 44.398", "Si -0.912 6.859 44.396", "Si -5.215 6.891 38.025", "Si 1.828 6.035 37.887", "Ti 1.243 3.489 46.245", "Ti -7.487 5.585 46.249", "Si -0.045 5.621 46.237", "Si -1.210 2.359 46.239", "Ti -1.163 4.175 48.072", "Ti 1.244 3.483 49.911", "Ti -7.496 5.581 49.913", "Ti 1.651 6.263 48.072", "Si 0.250 1.952 48.071", "Si -0.045 5.618 49.897", "Si -1.207 2.355 49.897", "Si -4.760 9.579 48.072", "Ti -1.162 4.168 51.736", "Ti 1.244 3.487 53.567", "Ti -7.494 5.583 53.567", "Ti 1.649 6.264 51.736", "Si 0.251 1.951 51.736", "Si -0.045 5.616 53.567", "Si -1.208 2.355 53.567", "Si -4.762 9.579 51.736", "Ti -2.606 6.205 46.234", "Ti -3.646 2.857 46.238", "Si -3.887 8.338 46.244", "Si -5.050 5.076 46.240", "Ti -5.014 6.892 48.073", "Ti -2.607 6.204 49.912", "Ti -3.648 2.858 49.912", "Ti -2.193 8.986 48.073", "Si -3.598 4.673 48.069", "Si -3.894 8.339 49.897", "Si -5.054 5.077 49.898", "Si -0.912 6.856 48.069", "Ti -5.011 6.890 51.736", "Ti -2.606 6.209 53.567", "Ti -3.645 2.861 53.567", "Ti -2.201 8.986 51.736", "Si -3.599 4.673 51.736", "Si -3.894 8.338 53.567", "Si -5.058 5.077 53.567", "Si -0.912 6.857 51.736"], "doped": ["Si -3.870 5.435 7.681", "Si -1.946 6.774 7.681", "Si -1.946 8.147 9.590", "Si -3.870 4.062 9.590", "Si -3.876 5.426 11.512", "Si -1.951 6.787 11.513", "Si -1.956 8.150 13.437", "Si -3.880 4.068 13.437", "Si -3.885 5.430 15.362", "Si -1.960 6.792 15.363", "Si -1.965 8.154 17.287", "Si -3.890 4.072 17.288", "Si 3.829 5.435 7.681", "Si -5.795 6.774 7.680", "Si 1.904 2.703 9.589", "Si -3.870 9.506 9.589", "Si 3.823 5.426 11.511", "Si -5.801 6.787 11.512", "Si 1.894 2.706 13.435", "Si -3.880 9.512 13.436", "Si 3.814 5.430 15.360", "Si -5.810 6.792 15.360", "Si 1.885 2.710 17.284", "Si -3.889 9.516 17.286", "Si -0.021 5.435 7.681", "Si 1.904 6.774 7.681", "Si -1.946 2.703 9.590", "Si -0.021 4.062 9.590", "Si -0.027 5.426 11.512", "Si 1.898 6.787 11.513", "Si -1.956 2.706 13.436", "Si -0.031 4.068 13.437", "Si -0.036 5.430 15.362", "Si 1.889 6.792 15.362", "Si -1.965 2.710 17.286", "Si -0.040 4.072 17.288", "H -3.870 4.567 6.465", "H -1.946 7.642 6.465", "H -3.870 10.011 6.464", "H -5.794 7.641 6.463", "H -0.020 4.567 6.465", "H -1.945 2.198 6.464", "Si -3.894 5.434 19.214", "Si -1.969 6.796 19.214", "Si -1.974 8.158 21.139", "Si -3.899 4.076 21.141", "Si -3.904 5.438 23.067", "Si -1.979 6.800 23.066", "Si -1.984 8.161 24.992", "Si -3.909 4.079 24.996", "Si -3.915 5.438 26.925", "Si -1.990 6.801 26.920", "Si -1.998 8.157 28.850", "Si -3.922 4.075 28.855", "Si 3.805 5.435 19.209", "Si -5.819 6.796 19.209", "Si 1.876 2.715 21.132", "Si -3.898 9.521 21.135", "Si 3.797 5.440 23.057", "Si -5.827 6.801 23.056", "Si 1.869 2.722 24.977", "Si -3.906 9.526 24.982", "Si 3.791 5.448 26.903", "Si -5.834 6.808 26.898", "Si 1.864 2.736 28.811", "Si -3.909 9.537 28.827", "Si -0.045 5.434 19.213", "Si 1.880 6.796 19.212", "Si -1.974 2.714 21.137", "Si -0.049 4.076 21.140", "Si -0.054 5.439 23.066", "Si 1.871 6.801 23.062", "Si -1.983 2.719 24.987", "Si -0.058 4.081 24.993", "Si -0.063 5.443 26.921", "Si 1.863 6.805 26.912", "Si -1.991 2.722 28.836", "Si -0.068 4.088 28.851", "Si -3.935 5.432 30.788", "Si -2.009 6.794 30.781", "Si -2.026 8.130 32.722", "Si -3.956 4.053 32.719", "Si -3.960 5.389 34.669", "Si -2.030 6.734 34.644", "Si -2.179 8.008 36.589", "Si -4.151 3.973 36.594", "Si -3.905 10.907 30.745", "Si -5.833 6.822 30.724", "Si 1.882 2.769 32.617", "Si -3.900 9.570 32.677", "Si -0.042 0.102 34.567", "Si -5.815 6.855 34.515", "Si 1.975 2.991 36.249", "Si -3.802 9.798 36.572", "Si -0.072 5.449 30.786", "Si 1.856 6.807 30.758", "Si -2.005 2.739 32.669", "Si -0.072 4.087 32.717", "Si -0.067 5.428 34.671", "Si 1.821 6.832 34.584", "Si -2.116 2.679 36.564", "Si -0.140 4.066 36.635", "Ti 1.238 3.541 38.908", "Ti -7.478 5.604 38.972", "Si -0.400 5.511 38.701", "Si -1.098 2.506 38.905", "Ti -1.164 4.166 40.824", "Ti 1.238 3.502 42.576", "Ti -7.472 5.571 42.568", "Ti 1.603 6.282 40.668", "Si 0.252 1.964 40.781", "Si -0.036 5.652 42.569", "Si -1.221 2.331 42.588", "Si -4.776 9.587 40.771", "Ti -1.156 4.171 44.393", "Ti 1.653 6.255 44.422", "Si 0.259 1.944 44.411", "Si -4.758 9.575 44.407", "Pd -2.508 6.688 38.634", "Ti -3.631 2.687 38.869", "Si -3.856 8.549 38.876", "Si -4.968 4.846 38.784", "Ti -4.974 6.877 40.685", "Ti -2.604 6.196 42.595", "Ti -3.655 2.852 42.558", "Ti -2.196 9.024 40.759", "Si -3.576 4.691 40.684", "Si -3.895 8.324 42.575", "Si -5.023 5.081 42.556", "Si -0.995 6.818 40.705", "Ti -5.008 6.880 44.397", "Ti -2.193 8.991 44.398", "Si -3.603 4.655 44.403", "Si -0.906 6.859 44.409", "Si -5.449 6.892 37.974", "Si 1.767 6.044 37.904", "Ti 1.248 3.486 46.239", "Ti -7.489 5.577 46.243", "Si -0.041 5.616 46.241", "Si -1.203 2.356 46.239", "Ti -1.163 4.171 48.069", "Ti 1.245 3.482 49.910", "Ti -7.495 5.579 49.910", "Ti 1.656 6.260 48.073", "Si 0.254 1.950 48.068", "Si -0.044 5.617 49.897", "Si -1.205 2.354 49.896", "Si -4.758 9.573 48.067", "Ti -1.162 4.168 51.736", "Ti 1.244 3.487 53.567", "Ti -7.494 5.583 53.567", "Ti 1.649 6.264 51.736", "Si 0.251 1.951 51.736", "Si -0.045 5.616 53.567", "Si -1.208 2.355 53.567", "Si -4.762 9.579 51.736", "Ti -2.606 6.196 46.231", "Ti -3.640 2.856 46.239", "Si -3.888 8.332 46.236", "Si -5.049 5.075 46.237", "Ti -5.013 6.889 48.073", "Ti -2.606 6.203 49.912", "Ti -3.645 2.856 49.913", "Ti -2.192 8.984 48.070", "Si -3.598 4.671 48.070", "Si -3.893 8.338 49.896", "Si -5.053 5.076 49.896", "Si -0.911 6.853 48.069", "Ti -5.011 6.890 51.736", "Ti -2.606 6.209 53.567", "Ti -3.645 2.861 53.567", "Ti -2.201 8.986 51.736", "Si -3.598 4.673 51.736", "Si -3.894 8.338 53.567", "Si -5.058 5.077 53.567", "Si -0.912 6.857 51.736"]}, "notes_on_the_results": {"warnings": ["At the interface r²SCAN puts Pd 0.78 eV lower in place of Si, so the main values aren't those of its lowest site.", "In r²SCAN a site in the second atomic layer of TiSi is only 0.05 eV over the interface's lowest and gives a shift of +0.15 eV, so the shift hangs on which is taken.", "In r²SCAN the fit leaves TiSi under a mean pressure of 5.2 GPa, which can move a misfitting dopant's energy there by tenths of an eV from a relaxed film's."]}, "run_times": ["r²SCAN relaxation in our DFT code, 25 runs (176 to 177 atoms): 257 to 640 s each on 16 vCPUs (AMD EPYC).", "search of the dopant's sites with the learned potential PET-MAD (176 atoms): 636 s on 16 vCPUs (AMD EPYC).", "r²SCAN single point in our DFT code, 24 runs (2 to 177 atoms): 3 to 683 s each on 16 vCPUs (AMD EPYC).", "HSE06 single point in our DFT code, 10 runs (176 atoms): 323 to 451 s each on 32 vCPUs (AMD EPYC).", "HSE06 single point in our DFT code (2 atoms): 7 s on 16 vCPUs (AMD EPYC).", "HSE06 single point in our DFT code (8 atoms): 41 s on 16 vCPUs (AMD EPYC).", "r²SCAN relaxation in our DFT code, 4 runs (352 atoms): 322 to 441 s each on 32 vCPUs (AMD EPYC).", "r²SCAN single point in our DFT code, 4 runs (352 atoms): 238 to 514 s each on 32 vCPUs (AMD EPYC).", "r²SCAN band edges of a bulk crystal in our DFT code, 2 runs (2 atoms): 5 s each on 16 vCPUs (AMD EPYC).", "HSE06 band edges of a bulk crystal in our DFT code (2 atoms): 7 s on 16 vCPUs (AMD EPYC)."]}